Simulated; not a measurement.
{"formula": "C9H10BF3N3P", "space_group": "P2_1", "property": "relaxed structure and formation energy", "method": {"name": "r²SCAN+rVV10", "program": "dft", "known_error": "On molecular and organic crystals with hydrogen in our tests, none with a Hubbard U, it put 14 formation energies 0.1 eV per atom below their measured enthalpies, and made volumes 5% too small, on average. Its competing phases and elements may have used any of our builds. Put on one zero, their energies agreed within 0.13 meV per atom in nine of ten, but about one magnetic run in fifty ended in another state."}, "notes": ["The hull is built from a list of measured and predicted phases of these elements, in the same method. Most of those were relaxed by a learned potential and then loosely by DFT, which in a few left the potential's cell as it was.", "The formation energy leaves out zero-point energy, which matters with so much hydrogen.", "The cohesive energy is relative to free atoms, and not to free molecules.", "An organic compound can lie far above the hull and still keep, since its bonds change only over high barriers.", "The groups are judged by their atoms' distances, and leave out bonds to metals.", "A label such as C1 counts that element's sites, in the structure's order.", "Our list of phases has no other structure of this formula, so none was compared.", "In a crystal of molecules, the gap in r²SCAN+rVV10 was typically 35 to 45% narrower than by G₀W₀ in our tests."], "caution": "Some of these results are doubtful; see the notes after them.", "values": {"formation_energy_eV_per_atom": -0.421, "energy_above_hull_meV_per_atom": 285, "cohesive_energy_eV_per_atom": 4.85, "band_gap_eV": 3.36, "gap_is_direct": false, "least_direct_gap_eV": 3.4, "density_g_per_cm3": 1.58, "volume_Å3_per_atom": 10.08, "magnetic_order": "none", "covalent_groups_of_non_metals_per_formula_unit": {"C9H10BF3N3P": 1}, "dimensions_of_bonding": 0, "is_polar": true, "nearest_neighbours_Å": {"C–H": 1.08, "N–N": 1.3, "C–N": 1.35, "C–C": 1.39, "B–F": 1.4, "P–N": 1.71}, "neighbours": {"C1, C5, C6, C7 and C8": "1 H at 1.08 to 1.09 Å and 2 C at 1.39 to 1.40 Å (C–C–C 120°)", "C2": "3 C (1 at 1.39, 1 at 1.40 and 1 at 1.50 Å)", "C3": "1 N at 1.35 Å, 1 B at 1.63 Å and 1 P at 1.71 Å", "C4": "2 H at 1.09 Å (108° apart), 1 N at 1.47 Å and 1 C at 1.50 Å (N–C–C 110°)", "C9": "3 H (1 at 1.08 and 2 at 1.09 Å) and 1 N at 1.46 Å", "H1, H2, H3, H4, H5, H6, H7, H8, H9 and H10": "1 C at 1.08 to 1.09 Å", "B": "3 F (1 at 1.40 and 2 at 1.41 Å) and 1 C at 1.63 Å", "P": "1 N at 1.71 Å and 1 C at 1.71 Å (N–P–C 87°)", "N1": "1 N at 1.30 Å, 1 C at 1.47 Å (N–N–C 117°) and 1 P at 1.71 Å", "N2": "1 N at 1.32 Å and 2 C at 1.35 and 1.46 Å", "N3": "2 N at 1.30 and 1.32 Å (108° apart)", "F1, F2 and F3": "1 B at 1.40 to 1.41 Å"}, "lowest_mixture_of_other_formulas": [{"formula": "BNH3F3", "space_group": "Pbca", "share_of_atoms": 0.296, "formation_energy_eV_per_atom": -1.88, "structure_is_from": "the Materials Project"}, {"formula": "CH4", "space_group": "I-43m", "share_of_atoms": 0.278, "formation_energy_eV_per_atom": -0.258, "structure_is_from": "the Materials Project"}, {"formula": "C", "share_of_atoms": 0.278}, {"formula": "PN2H", "space_group": "P2_12_12_1", "share_of_atoms": 0.148, "formation_energy_eV_per_atom": -0.521, "structure_is_from": "the Materials Project"}], "energy_above_that_mixture_meV_per_atom": 285}, "structure": {"cell": {"a": 5.476, "b": 8.464, "c": 11.784, "beta": 94.47}, "sites": [["C", "2a", 0.0086, 0, 0.4734], ["C", "2a", 0.0841, 0.0906, 0.3834], ["C", "2a", 0.0834, 0.1749, 0.8468], ["C", "2a", 0.0697, 0.5945, 0.7277], ["C", "2a", 0.1506, 0.9931, 0.576], ["C", "2a", 0.3018, 0.176, 0.3979], ["C", "2a", 0.3696, 0.0773, 0.5899], ["C", "2a", 0.444, 0.1695, 0.5013], ["C", "2a", 0.4725, 0.2122, 0.9685], ["H", "2a", -0.0138, 0.6674, 0.7904], ["H", "2a", 0.1615, 0.4339, 0.5371], ["H", "2a", 0.091, 0.9233, 0.6457], ["H", "2a", 0.3573, 0.2494, 0.3288], ["H", "2a", 0.2535, 0.64, 0.7185], ["H", "2a", 0.3967, 0.2061, 0.0511], ["H", "2a", 0.3813, 0.7989, 0.0288], ["H", "2a", 0.3873, 0.7368, 0.4878], ["H", "2a", 0.5196, 0.5699, 0.3297], ["H", "2a", 0.4639, 0.5961, 0.056], ["B", "2a", -0.0527, 0.4906, 0.1176], ["P", "2a", 0.1047, 0.7823, 0.2468], ["N", "2a", 0.1002, 0.4339, 0.7748], ["N", "2a", 0.2786, 0.2637, 0.8841], ["N", "2a", 0.2924, 0.4089, 0.845], ["F", "2a", -0.0617, 0.4754, 0.9988], ["F", "2a", 0.2436, 0.9023, 0.8407], ["F", "2a", 0.1737, 0.4351, 0.1667]], "relaxed_in": "r²SCAN+rVV10", "before_relaxation": {"source": "a measured one from the Crystallography Open Database", "space_group": "P2_1", "cell": {"a": 5.802, "b": 8.603, "c": 11.797, "beta": 99.56}, "sites": [["C", "2a", 0.0095, 0, 0.4874], ["C", "2a", 0.0428, 0.0833, 0.3897], ["C", "2a", 0.0653, 0.1745, 0.8497], ["C", "2a", 0.1388, 0.5751, 0.7171], ["C", "2a", 0.1799, 0.9997, 0.5851], ["C", "2a", 0.2478, 0.1687, 0.3915], ["C", "2a", 0.3849, 0.0843, 0.5857], ["C", "2a", 0.4177, 0.1696, 0.4904], ["C", "2a", 0.4551, 0.1812, 0.9791], ["H", "2a", 0.1078, 0.6563, 0.7721], ["H", "2a", 0.131, 0.4431, 0.513], ["H", "2a", 0.157, 0.9421, 0.6511], ["H", "2a", 0.2719, 0.226, 0.3256], ["H", "2a", 0.2957, 0.594, 0.6973], ["H", "2a", 0.394, 0.1742, 0.0515], ["H", "2a", 0.4086, 0.7503, 0.0109], ["H", "2a", 0.4438, 0.729, 0.5078], ["H", "2a", 0.4973, 0.5834, 0.3479], ["H", "2a", 0.4987, 0.5775, 0.0433], ["B", "2a", 0.0062, 0.5013, 0.1094], ["P", "2a", 0.0969, 0.792, 0.2502], ["N", "2a", 0.132, 0.4189, 0.7706], ["N", "2a", 0.2728, 0.2439, 0.8887], ["N", "2a", 0.3153, 0.3807, 0.8458], ["F", "2a", 0.0094, 0.4997, 0.9916], ["F", "2a", 0.1546, 0.8916, 0.864], ["F", "2a", 0.2285, 0.4649, 0.17]]}}, "measured": ["Measured at 168 K: a = 5.802 Å, b = 8.603 Å, c = 11.797 Å and β = 99.56° (Dettling et al., Chemical Communications, 2023; COD 7131926). The relaxed volume is 6.2% smaller. In the measured cell, the relaxed fractional coordinates put the farthest atom 0.77 Å from its measured place."], "notes_on_the_results": {"notes": ["DFT reaches this structure both by itself and after a learned potential has taken the relaxation's first steps. No distortion of lower symmetry was looked for, except any that an order of spins or orbitals brings, so the crystal may be unstable against one.", "The crystal's relaxation moved far from the starting structure.", "Its volume ends 6% smaller than in the measured structure from which it began. The calculation leaves out thermal and zero-point expansion.", "The strongest bonds, judged by their lengths, form separate C₉H₁₀BPN₃F₃ groups, and the shortest contact between those is H–F at 2.31 Å. Between atoms other than H it is N–F at 2.81 Å.", "The formation energy is relative to graphite, H₂ molecules, α-rhombohedral B, black P (measured enthalpies usually start from red P or else from white P, which lies higher), N₂ molecules and F₂ molecules.", "No moments survive from a start with parallel spins.", "The band gap is indirect, from the zone-boundary point k = (0.5, 0.5, −0.5) to the zone-boundary point k = (0.5, 0, −0.5). The least direct gap lies at a point near k = (0.5, 0.33, −0.5). Here k is in the reciprocal axes of the conventional cell."]}, "run_times": {"relaxation_and_ground_state": ["The learned potential PET-MAD, first guess at the structure, which DFT may not use (54 atoms): 31 s on 4 vCPUs (AMD EPYC).", "r²SCAN+rVV10 single point, 2 runs (54 atoms, 16 k-points, spin-polarised): 17 to 19 s each on 16 vCPUs (AMD EPYC).", "r²SCAN+rVV10 relaxation, 5 runs (54 atoms): from 9 s (12 k-points, 2 steps) to 48 s (16 k-points, 16 steps) on 16 vCPUs (AMD EPYC), summing to 2.2 min.", "r²SCAN+rVV10 single point with band energies, 2 runs (54 atoms, 24 k-points): 15 s (bands at 20 k-points) and 23 s (bands at 54 k-points) on 16 vCPUs (AMD EPYC).", "Together these used 57 vCPU-minutes."]}}